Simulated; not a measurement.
{"formula": "HoAuSn", "space_group": "F-43m", "property": "Mössbauer parameters", "of": {"nucleus": "197Au"}, "method": {"name": "r²SCAN", "program": "our DFT code", "known_error": "In our tests on ten salts, and no alloy, its splittings missed the measured ones by 0.4 mm/s on average, and by as much where they were small."}, "notes": ["The parameters are for atoms at rest. They are calculated with harder PAW data than usual. Velocities are for the γ ray of 77.3 keV.", "The line was fitted to shifts from −1.47 to +2.45 mm/s, so one outside that range may be further off.", "The values leave out spin–orbit coupling.", "The remaining notes are on the crystal's structure and ground state.", "Ho is calculated as trivalent, with its 4f electrons held in the core, so their moment and levels are left out. Its PAW file is pslibrary's, regenerated with an added f projector that was set by agreement with VASP.", "In an intermetallic compound, boride, carbide or silicide of a transition metal, the gap in r²SCAN can be too wide as well as too narrow.", "With spin–orbit coupling a gap in r²SCAN is usually too narrow, so it needn't be nearer the real one than the gap without.", "The ground state's values with spin–orbit coupling are our DFT code's without it, plus the changes that VASP finds in r²SCAN, since our DFT code can't add it with our PAW files that hold 4f electrons in the core."], "structure": {"cell": {"a": 6.657}, "sites": [["Ho", "4a", 0, 0, 0], ["Au", "4c", 0.25, 0.25, 0.25], ["Sn", "4b", 0.5, 0.5, 0.5]], "relaxed_in": "r²SCAN", "starting_structure": "a measured one from the Crystallography Open Database"}, "values": {"sites": {"Au": {"isomer_shift_mm_per_s": null, "quadrupole_splitting_mm_per_s": 0}}}, "ground_state": {"method": "r²SCAN", "program": "our DFT code", "energy_above_hull_meV_per_atom": 0, "magnetic_order_without_4f_moments": "none"}, "notes_on_the_results": {"notes": ["At Au the isomer shift comes out as +4.72 mm/s.", "By Löwdin's projections, Au's d orbitals hold 9.52 electrons. These counts move charge from anions to cations, so they compare only between sites with like neighbours, and to about 0.03 electron.", "The isomer shift is against a source in Pt, from the density at the nucleus by a straight line that is fitted to the measured shifts of 12 sites. It misses those by nearly a fifth of their range, so the shift isn't given as a value. Any hyperfine field from the 4f moments of Ho is left out."]}, "run_times": {"this_property": ["Our DFT code, r²SCAN single point with electric field gradients (3 atoms, 8×8×8 k-mesh, 800 eV cutoff): 6 s on 4 vCPUs (AMD EPYC).", "Our DFT code, r²SCAN single point (3 atoms, 8×8×8 k-mesh): 4 s on 4 vCPUs (AMD EPYC).", "Together these used 40 vCPU-seconds."]}}